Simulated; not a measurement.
{"formula": "BaCa2OsO6(O2)", "space_group": "P-1", "property": "relaxed structure and formation energy", "method": {"name": "r²SCAN", "program": "dft", "known_error": "On oxides and halides in our tests, it missed measured formation enthalpies by 0.07 eV per atom and volumes by 1% on average. Its competing phases and elements may have used any of our builds. Put on one zero, their energies agreed within 0.13 meV per atom in nine of ten, but about one magnetic run in fifty ended in another state."}, "notes": ["The values with spin–orbit coupling rest on a further run, with no atom moved. All the others leave it out.", "The hull is built from a list of measured and predicted phases of these elements, in the same method. Most of those were relaxed by a learned potential and then loosely by DFT, which in a few left the potential's cell as it was.", "In our tests the cohesive energies of 22 transition metals missed by 0.4 eV per atom on average, and a compound carries its elements' errors in proportion.", "A label such as O1 counts that element's sites, in the structure's order.", "The formation energy is relative to bcc Ba, fcc Ca, hcp Os and O₂ molecules.", "Our list of phases has no other structure of this formula, so none was compared."], "caution": "Some of these results are doubtful; see the notes after them.", "structure": {"cell": {"a": 4.399, "b": 5.203, "c": 7.195, "alpha": 89.67, "beta": 72.29, "gamma": 88.53}, "sites": [["Ba", "1a", 0, 0, 0], ["Ca", "2i", 0.2996, 0.4939, 0.3088], ["Os", "1f", 0.5, 0, 0.5], ["O", "2i", 0.1841, 0.2366, 0.6147], ["O", "2i", 0.2285, 0.7327, 0.606], ["O", "2i", 0.3354, 0.5019, 0.9893], ["O", "2i", 0.3817, 0.0016, 0.2729]], "relaxed_in": "r²SCAN", "before_relaxation": {"source": "a calculated one from the Alexandria database", "space_group": "P-1", "cell": {"a": 4.479, "b": 5.274, "c": 7.288, "alpha": 89.41, "beta": 72.11, "gamma": 87.78}, "sites": [["Ba", "1a", 0, 0, 0], ["Ca", "2i", 0.2976, 0.4912, 0.3093], ["Os", "1f", 0.5, 0, 0.5], ["O", "2i", 0.1753, 0.232, 0.6162], ["O", "2i", 0.2375, 0.7266, 0.6025], ["O", "2i", 0.3377, 0.5031, 0.9887], ["O", "2i", 0.386, 0.0046, 0.271]]}}, "values": {"formation_energy_eV_per_atom": -2.089, "energy_above_hull_meV_per_atom": 29, "cohesive_energy_eV_per_atom": 5.18, "band_gap_eV": 0.15, "gap_is_direct": false, "least_direct_gap_eV": 0.24, "density_g_per_cm3": 5.67, "volume_Å3_per_atom": 13.07, "magnetic_order": "none", "formation_energy_with_spin_orbit_eV_per_atom": -2.088, "band_gap_with_spin_orbit_eV": 0.11, "least_direct_gap_with_spin_orbit_eV": 0.18, "dimensions_of_bonding": 3, "is_polar": false, "nearest_neighbours_Å": {"O–O": 1.5, "Os–O": 1.83, "Ca–O": 2.25, "Ba–O": 2.83}, "neighbours": {"Ba": "12 O at 2.83 to 3.04 Å [distorted BaO₁₂ icosahedron]", "Ca": "10 O at 2.25 to 2.89 Å", "Os": "6 O (2 at 1.83 and 4 at 1.86 Å) [OsO₆ octahedron]", "O1": "1 Os at 1.83 Å, 3 Ca (1 at 2.44, 1 at 2.49 and 1 at 2.89 Å) and 1 Ba at 2.92 Å", "O2": "1 Os at 1.86 Å, 3 Ca (1 at 2.41, 1 at 2.54 and 1 at 2.59 Å) and 1 Ba at 3.04 Å", "O3": "1 O at 1.50 Å, 2 Ca at 2.25 and 2.26 Å and 2 Ba at 2.94 and 3.02 Å", "O4": "1 Os at 1.86 Å, 2 Ca at 2.58 and 2.68 Å and 2 Ba at 2.83 and 2.95 Å"}, "shortest_distances_of_other_pairs_Å": {"Ca–Os": 3.14, "Ca–Ca": 3.18, "Ba–Os": 3.6, "Ba–Ca": 3.89}, "lowest_mixture_of_other_formulas": [{"formula": "Ca3OsO6(O2)", "space_group": "Cc", "share_of_atoms": 0.5, "formation_energy_eV_per_atom": -2.103, "structure_is_by_analogy": true}, {"formula": "Ba2OsO6", "space_group": "P-3m1", "share_of_atoms": 0.375, "formation_energy_eV_per_atom": -2.123, "structure_is_from": "our own calculations"}, {"formula": "CaO2", "space_group": "C2/c", "share_of_atoms": 0.125, "formation_energy_eV_per_atom": -2.161, "structure_is_from": "OQMD"}], "energy_above_that_mixture_meV_per_atom": 29}, "notes_on_the_results": {"notes": ["DFT reaches this structure both by itself and after a learned potential has taken the relaxation's first steps. No distortion of lower symmetry was looked for, except any that an order of spins or orbitals brings, so the crystal may be unstable against one.", "With a gap as narrow as this crystal's, r²SCAN can put the wrong valley lowest, as it does in Ge.", "Through its 12 O, Ba shares faces with 8 Ca and 2 Os, edges with 4 Ba, and corners with 4 Ca and 2 Os. Through its 10 O, Ca shares faces with 4 Ba, 2 Ca and 2 Os, edges with 3 Ca, and corners with 2 Ba, 2 Ca and 2 Os. Through its 6 O, Os shares faces with 2 Ba and 4 Ca, and corners with 2 Ba and 4 Ca.", "No moments survive from a start with parallel spins.", "The band gap is indirect, from the zone-boundary point k = (0.5, 0, 0.5) to Γ. The least direct gap lies at the zone-boundary point k = (0.5, 0, 0.5). Here k is in the reciprocal axes of the conventional cell.", "Spin–orbit coupling changes the gap by at most a third, and on average narrows the direct gaps by under a third of the least one, so the bands are taken not to be inverted by it.", "In r²SCAN, a gap as narrow as this crystal's is often half the real one, or less."]}, "run_times": {"relaxation_and_ground_state": ["The learned potential PET-MAD, first guess at the structure, which DFT may not use (12 atoms): 17 s on 4 vCPUs (Intel Xeon).", "r²SCAN single point, 4 runs (12 atoms): from 11 s (90 k-points) to 39 s (72 k-points, spin-polarised) on 4 vCPUs (Intel Xeon), summing to 1.8 min.", "r²SCAN single point, 3 runs (12 atoms): from 10 s (90 k-points, spin-polarised, light settings) to 23 s (360 k-points) on 16 vCPUs (Intel Xeon), summing to 48 s.", "r²SCAN relaxation, 4 runs (12 atoms): from 9 s (90 k-points, 6 steps) to 27 s (280 k-points, 6 steps) on 16 vCPUs (Intel Xeon), summing to 82 s.", "r²SCAN single point with band energies, 2 runs (12 atoms, 144 k-points): 11 s (bands at 46 k-points) and 30 s (bands at 388 k-points) on 16 vCPUs (Intel Xeon).", "r²SCAN+SOC single point with band energies, 2 runs (12 atoms, 90 k-points): 17 s (with a search for the band edges over many further k-points) and 35 s (bands at 11 k-points) on 16 vCPUs (Intel Xeon).", "Together these used 68 vCPU-minutes."]}}